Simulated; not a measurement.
{"formula": "Zn3BeO4", "space_group": "Pmn2_1", "property": "point defect", "of": {"defect": "interstitial H"}, "method": {"name": "HSE06 supercell at one k-point, with the atoms held where r²SCAN left them after a search in PBEsol, and corrected for its size", "program": "VASP 6.6.1, with our DFT code for the band gap and the permittivities, and pydefect 0.10.1 for the correction", "known_error": "Hydrogen's levels were 0.09 eV from measured ones on average in eight semiconductors, though in wide gaps it came out deep where a shallow state is also seen."}, "notes": ["Charges from +1 to −1 were calculated, in a supercell of 64 atoms whose images lie 9.6 Å apart. There, at one mean-value k-point, away from Γ, VASP relaxed twelve defect structures with PBEsol, and then, with r²SCAN, the best at each charge that the defect held. A relaxation stops, often at its first step in the second functional, once it is predicted to gain under 4 meV more in the first or 8 meV in the second, and that gain is counted. One that runs out of steps may have up to 50 meV left. The size correction (after Kumagai and Oba) uses a static permittivity of 8.3 to 9.0 by axis.", "Only its likeliest places were calculated, so a lower one may have been missed. Only the nearest neighbours are listed, so longer bonds may be left out.", "The remaining notes are on the crystal's structure and ground state.", "The gap of an oxide of Zn, Cd, In or tetravalent Sn in r²SCAN is often half the real one."], "caution": "Some of these results are doubtful; see the notes after them.", "structure": {"cell": {"a": 6.163, "b": 5.35, "c": 5.011}, "sites": [["Zn", "2a", 0, 0.1536, 0], ["Zn", "4b", 0.2476, 0.3283, 0.4979], ["Be", "2a", 0, 0.8273, 0.4966], ["O", "2a", 0, 0.1199, 0.6066], ["O", "2a", 0, 0.8229, 0.1689], ["O", "4b", 0.2231, 0.6817, 0.6047]], "relaxed_in": "r²SCAN", "starting_structure": "a calculated one from the Alexandria database"}, "values": {"host_band_gap_eV": 3.48, "stable_charges": [1, -1], "further_charges_may_be_stable": true, "transition_levels": [{"charges": "+1/-1", "above_valence_band_eV": 3.34, "below_conduction_band_eV": 0.14}]}, "ground_state": {"method": "r²SCAN", "program": "our DFT code", "energy_above_hull_meV_per_atom": 23, "magnetic_order": "none"}, "notes_on_the_results": {"notes": ["VASP then ran HSE06 on three of the defect's structures and on the perfect cell, with the atoms held. Those are the states that were stable in r²SCAN or might become so, and the hybrid hasn't tested any other charge. The valence-band top is the perfect cell's highest level, moved by r²SCAN's step from its k-point to the true top, and the gap of 3.5 eV is HSE06's by our DFT code.", "As the Fermi level rises through the gap, the defect's charge goes from +1 to −1. (+1/−1) lies 3.34 eV above the valence-band top and 0.14 eV below the conduction-band bottom. It takes more than one electron at once, but there the charge 0 lies 0.09 eV higher by a hydrogen-like estimate, so near that a negative U isn't shown.", "Counting from the valence-band top, the study from r²SCAN's energies, in the same gap, has (+1/−1) at 3.25 eV.", "At a charge of +1, it has 1 O at 0.99 Å. At a charge of −1, it has 3 Zn at 1.70 to 1.88 Å.", "HSE06 often makes so wide a gap too narrow, by a few tenths of an eV or, in the widest, by over 2 eV, so levels may lie further from one edge or both than is given, and one just inside the true gap may be missed.", "The remaining notes are on the crystal's structure and ground state.", "Learned potentials relaxed some other structures of this formula and put them higher, and DFT didn't calculate them, so one may still be lower."]}, "run_times": {"this_property": ["Our DFT code, r²SCAN single point (16 atoms, 72 k-points): 12 s on 4 vCPUs (AMD EPYC).", "Our DFT code, HSE06 single point (16 atoms, 64 k-points): 37 s on 16 vCPUs (AMD EPYC).", "Our DFT code, r²SCAN single point with band energies (16 atoms, 108 k-points, bands at 4 k-points): 17 s on 4 vCPUs (AMD EPYC).", "Our DFT code, r²SCAN DFPT Γ-point phonons, permittivity and Born charges with their ground state (16 atoms, 96 k-points, further k-points of its own for the field's response): 62 s on 16 vCPUs (AMD EPYC).", "pydefect, finite-size charge corrections, 14 runs: 2 to 3 s each on 4 vCPUs (AMD EPYC), summing to 31 s.", "Its runs, timed or not, include those on the perfect crystal, and the semilocal search for the defect's structures."]}}